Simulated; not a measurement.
{"subject": "Diffusion of one Ag adatom on Cu(110) under 1.5% of biaxial tension", "series": ["Adatoms on Cu(110) under 1.5% of biaxial tension, in which the adatom changes", "Ag adatoms on Cu(110), under strain, in which the biaxial strain changes"], "substrate": "The cell has Cu₈₄ and one adatom, in 10.22 × 10.84 Å at 90°, and is 23.1 Å high. It was cut from the fcc crystal (a = 3.561 Å in r²SCAN+rVV10), with close-packed rows along x, and its lowest 36 atoms are held. The clean slab was relaxed in each semilocal method, also from one random shake, which found nothing lower by over 0.02 eV. No other reconstruction was tried, whatever the real face does.", "method": {"r²SCAN+rVV10": "Plane-wave PAW in the DFT code, with a cutoff of 450 eV (the middle of a smooth one), 3 × 3 k-points centred on Γ, Gaussian smearing of 0.15 eV extrapolated to zero, and a dipole correction. Sites and saddles were run without spin, unless a test of each found a lower magnetic state. Each site and saddle is converged to 0.03 eV/Å on DFT's own forces, and each saddle's DFT curvature along its path is negative or nearly zero, unless a doubt says otherwise. Forces had an SCF tolerance of 1e-6 eV an atom, which is looser than the default. Each energy had the default, and the program's search for lower electronic states.", "PBEsol": "Converged in the same way at its own lattice constant (+0.1%), with a cutoff of 420 eV. Its points began at r²SCAN+rVV10's, and it had no search of its own for other sites or paths.", "RPBE": "Converged in the same way at its own lattice constant (+3.2%), with a cutoff of 420 eV. Its points began at r²SCAN+rVV10's, and it had no search of its own for other sites or paths.", "search": "The learned potential PET-MAD-S v1.6.0, corrected to this case's 18 r²SCAN+rVV10 points, proposed the structures. From 7 unlike places it found 1 site and traced 2 paths between sites, and 2 exchanges with one surface atom, of which DFT followed the lowest if it came within about 0.6 eV of the hops. Every energy here is DFT's, but which sites a saddle joins, and the stability of each point in other directions, rest on that corrected potential.", "left_out": "The energies have no zero-point or thermal part, and no spin–orbit coupling. The cell is neutral, and the surface has no defects but those named."}, "known_errors": ["No measurement on a strained, capped, alloyed or partly covered metal was compared. Against 87 measured barriers on flat faces, mostly of metals, r²SCAN+rVV10's median error is 26% (0.08 eV), more often too high than too low, which misses our mark of 20%. Between cases that share an adatom or a substrate and differ by over 0.1 eV, it has the right order in 169 of 186 pairs, with a mean error of 47% of the mean difference. The measurements have errors too, and those of different laboratories sometimes differ severalfold. On the 67 that all three have, the median errors are 25% in r²SCAN+rVV10, 26% in PBEsol and 19% in RPBE.", "Against 26 measured adsorption energies of metal atoms, nearly all on metals, r²SCAN+rVV10's median error is 26% (0.53 eV; always guessing the measured median gives 15%), and it binds too strongly in 21. That misses our mark of 10%.", "A harder search from other starts, begun on another potential, was made for 24 random cases of this sort. It changed none of 31 barriers by over 0.03 eV, and 2 more had a value in only one of the searches. Rearranged structures are only met by chance, and it met one over 0.1 eV below the usual search's lowest in 1 of those cases. In one its lowest site was 1.6 eV (20%) higher.", "In 15 random cases on flat metals, two more layers with a finer k-mesh and more vacuum changed barriers by a mean of 0.01 eV (2% of their mean size) and at most 0.03 eV, and adsorption energies by a mean of 0.04 eV (1% or less of their mean size) and at most 0.14 eV. In 1 case the larger cell gave no barrier. In one more the two cells' lowest sites were unlike structures, 2.8 eV apart.", "In 11 random cases on flat metals, a wider cell changed barriers by a mean of 0.01 eV (3% of their mean size) and at most 0.07 eV, and adsorption energies by a mean of 0.04 eV (1% of their mean size) and at most 0.11 eV. In one more the two cells' lowest sites were unlike structures, 1.1 eV apart."], "meanings": "An adsorption energy is from the clean slab and the free atom, and is negative where the atom binds. A barrier for hopping is the highest saddle on the lowest route that was found from the adatom's lowest site to a copy of it, less that site's energy. A structure counts as rearranged, and not as a site, if an atom of the slab has left its place, or if the adatom lies over 2 Å below where it would touch the slab from above (by covalent radii). In an exchange the adatom takes a surface atom's place, and that atom becomes the adatom. Its barrier also counts from the lowest site.", "energies_eV": {"barrier for hopping, in the easiest direction": {"r²SCAN+rVV10": 0.272, "PBEsol": 0.287, "RPBE": 0.226}, "barrier for hopping, in any other direction": {"r²SCAN+rVV10": 1.054, "PBEsol": 1.075, "RPBE": 0.762}, "barrier for exchange with a surface atom": {"r²SCAN+rVV10": 0.476, "PBEsol": 0.484, "RPBE": 0.428}, "adsorption energy": {"r²SCAN+rVV10": -3.124, "PBEsol": -3.064, "RPBE": -2.111}}, "agreement_between_methods": ["The barrier for hopping spans 0.061 eV among these 3 methods, or 23% of their mean size.", "The adsorption energy spans 1.013 eV among these 3 methods, or 37% of their mean size.", "Of the easiest hop and exchange, the easiest hop is lower in r²SCAN+rVV10, PBEsol and RPBE.", "They agree on the sign of each energy that more than one of them gives."], "rates_per_second": {"about": "At 25, 100, 250 and 400 °C, for crossing one copy of that saddle from the site that its barrier counts from, by transition-state theory with no tunnelling or recrossing. Every method takes r²SCAN+rVV10's prefactors, which treat the adatom alone, on a held slab, as a quantum harmonic oscillator. The prefactors haven't been checked against measurements, and an error of 0.1 eV in a barrier changes a rate 49-fold at 25 °C and 5.6-fold at 400 °C.", "hopping, in the easiest direction": {"prefactor": "1.6e12, 1.6e12, 1.6e12, 1.6e12 (from vibrations of 1.9, 3.1 and 3.9 THz at the site, and 3.7 and 3.9 THz across the saddle)", "r²SCAN+rVV10": "4.1e7, 3.4e8, 3.9e9, 1.5e10", "PBEsol": "2.3e7, 2.1e8, 2.8e9, 1.1e10", "RPBE": "2.4e8, 1.4e9, 1.1e10, 3.3e10", "fastest_over_slowest": "11, 6.7, 3.9, 2.9"}, "hopping, in any other direction": {"prefactor": "2.5e12, 2.5e12, 2.5e12, 2.5e12 (from vibrations of 1.9, 3.1 and 3.9 THz at the site, and 2.3 and 4.0 THz across the saddle)", "r²SCAN+rVV10": "3.8e-6, 1.5e-2, 1.7e2, 3.2e4", "PBEsol": "1.7e-6, 7.6e-3, 1.1e2, 2.2e4", "RPBE": "3.3e-1, 1.3e2, 1.1e5, 4.9e6", "fastest_over_slowest": "2.0e5, 1.7e4, 1.0e3, 2.2e2"}, "exchange with a surface atom": {"prefactor": "1.6e12, 1.6e12, 1.6e12, 1.6e12 (assumed to be that for hopping in the easiest direction, so these rates may be tenfold off or more)", "r²SCAN+rVV10": "1.5e4, 6.0e5, 4.2e7, 4.4e8", "PBEsol": "1.1e4, 4.7e5, 3.5e7, 3.8e8", "RPBE": "9.4e4, 2.7e6, 1.2e8, 1.0e9", "fastest_over_slowest": "8.8, 5.7, 3.5, 2.6"}}, "routes_in_r²SCAN+rVV10": {"barrier for hopping, in the easiest direction": "The route runs along the close-packed rows. On the corrected potential the route has 1 move, of 2.6 Å, and advances by (2.6, 0.0) Å.", "barrier for hopping, in any other direction": "The route runs across the close-packed rows. On the corrected potential the route has 1 move, of 3.6 Å, and advances by (0.0, -3.6) Å.", "barrier for exchange with a surface atom": "On the corrected potential the Cu atom that is pushed out ends 4.7 Å from where the adatom was, across the close-packed rows."}, "sites_and_saddles_in_r²SCAN+rVV10": {"lowest site": {"place": "a hollow of the trough", "nearest_neighbours_A": "1 Cu at 2.53, 4 Cu at 2.62", "height_over_the_clean_slab's_outermost_atom_A": 1.37, "most_displaced_atom_of_the_slab": "Cu, by 0.06 Å", "adatom's_Bader_charge_e": -0.07, "adatom's_Hirshfeld_moment_muB": 0.0, "change_in_the_work_function_eV": -0.17, "atoms_around_the_adatom_A": "Ag 0.00 0.00 0.00; Cu 0.00 0.00 -2.53; Cu -1.28 -1.85 -1.35; Cu -1.29 1.84 -1.35; Cu 1.29 -1.85 -1.35; Cu 1.29 1.84 -1.35; Cu -2.56 0.00 -2.46; Cu 2.56 0.00 -2.46"}, "saddle of the hop in the easiest direction": {"energy_over_the_lowest_site_eV": 0.272, "place": "a long bridge, in the trough", "nearest_neighbours_A": "2 Cu at 2.46, 2 Cu at 2.73", "height_over_the_clean_slab's_outermost_atom_A": 1.37, "most_displaced_atom_of_the_slab": "Cu, by 0.22 Å", "adatom's_Bader_charge_e": -0.03, "adatom's_Hirshfeld_moment_muB": 0.0, "change_in_the_work_function_eV": -0.2, "adatom's_rough_share_of_the_motion_along_the_path": 0.94, "atoms_around_the_adatom_A": "Ag 0.00 0.00 0.00; Cu 0.00 2.02 -1.40; Cu 0.00 -2.02 -1.41; Cu 1.25 0.00 -2.42; Cu -1.26 0.00 -2.42; Cu 2.53 1.83 -1.35; Cu 2.53 -1.83 -1.35; Cu -2.53 1.83 -1.35; Cu -2.53 -1.83 -1.34"}, "saddle of the hop in another direction": {"energy_over_the_lowest_site_eV": 1.054, "place": "a short bridge, on a row", "nearest_neighbours_A": "2 Cu at 2.47", "height_over_the_clean_slab's_outermost_atom_A": 2.06, "most_displaced_atom_of_the_slab": "Cu, by 0.05 Å", "adatom's_Bader_charge_e": -0.01, "adatom's_Hirshfeld_moment_muB": 0.0, "change_in_the_work_function_eV": -0.33, "adatom's_rough_share_of_the_motion_along_the_path": 0.97, "atoms_around_the_adatom_A": "Ag 0.00 0.00 0.00; Cu 1.32 0.00 -2.09; Cu -1.32 0.00 -2.09; Cu 0.00 1.80 -3.16; Cu 0.00 -1.81 -3.16; Cu 1.28 3.61 -2.06; Cu -1.28 3.61 -2.06; Cu -1.28 -3.62 -2.06; Cu 1.28 -3.62 -2.06; Cu 3.84 0.00 -2.06; Cu -3.84 0.00 -2.06"}, "saddle of the exchange": {"energy_over_the_lowest_site_eV": 0.476, "nearest_neighbours_A": "1 Cu at 2.52, 1 Cu at 2.53, 1 Cu at 2.55, 1 Cu at 2.74, 1 Cu at 2.76, 1 Cu at 2.78", "height_over_the_clean_slab's_outermost_atom_A": 0.77, "most_displaced_atom_of_the_slab": "Cu, by 1.83 Å, with its neighbours 1 Cu at 2.29, 1 Cu at 2.38, 1 Ag at 2.52, 2 Cu at 2.58 Å", "adatom's_Bader_charge_e": -0.1, "adatom's_Hirshfeld_moment_muB": 0.0, "change_in_the_work_function_eV": -0.06, "adatom's_rough_share_of_the_motion_along_the_path": 0.3, "atoms_around_the_adatom_A": "Ag 0.00 0.00 0.00; Cu -0.55 -2.46 0.09; Cu 1.28 0.92 -1.97; Cu -1.37 0.92 -1.95; Cu 2.49 -0.89 -0.74; Cu -0.04 2.65 -0.76; Cu -2.50 -0.98 -0.74; Cu -0.06 -0.91 -3.12; Cu 1.18 -2.71 -1.81; Cu -1.36 -2.77 -2.03; Cu 2.52 2.67 -0.77; Cu -2.60 2.68 -0.76; Cu 2.49 -0.94 -3.16; Cu -0.05 2.70 -3.20"}, "end of the exchange": {"nearest_neighbours_A": "1 Cu at 2.61, 1 Cu at 2.62, 1 Cu at 2.63, 2 Cu at 2.65, 1 Cu at 2.66, 1 Cu at 2.69, 1 Cu at 2.72", "height_over_the_clean_slab's_outermost_atom_A": 0.31, "most_displaced_atom_of_the_slab": "Cu, by 2.69 Å, with its neighbours 1 Cu at 2.33, 1 Cu at 2.37, 1 Cu at 2.44, 1 Cu at 2.53, 1 Ag at 2.61 Å", "place": "in the place of the atom that it pushed out", "adatom's_Bader_charge_e": -0.09, "adatom's_Hirshfeld_moment_muB": 0.0, "change_in_the_work_function_eV": -0.08, "atoms_around_the_adatom_A": "Ag 0.00 0.00 0.00; Cu -1.59 -1.91 0.80; Cu 1.28 1.78 -1.44; Cu 2.62 -0.03 -0.31; Cu -1.31 1.79 -1.44; Cu -2.64 0.01 -0.28; Cu 1.29 -1.85 -1.42; Cu -0.01 -0.02 -2.69; Cu -1.31 -1.85 -1.51; Cu -0.02 3.56 -0.31; Cu -0.06 -3.62 -0.27; Cu 2.54 -0.04 -2.72; Cu -2.58 -0.02 -2.72"}}, "clean_surface": {"work_function_eV": {"r²SCAN+rVV10": 4.48, "PBEsol": 4.52, "RPBE": 4.22}, "top_layer's_d_band_centre_from_the_Fermi_level_eV": {"r²SCAN+rVV10": {"Cu": -2.39}}}, "free_atom": {"moment_muB": {"r²SCAN+rVV10": 1.0, "PBEsol": 1.0, "RPBE": 1.0}}, "run_times": ["r²SCAN+rVV10 relaxation of a bulk metal in the DFT code (1 atoms): 8 s on 8 vCPUs (AMD EPYC).", "r²SCAN+rVV10 relaxation of a clean slab (84 atoms): 419 s on 16 vCPUs (AMD EPYC).", "search for sites and paths on the learned potential PET-MAD-S v1.6.0 (85 atoms): 124 s on 8 vCPUs (Intel Xeon).", "r²SCAN+rVV10 single points that steer the search in the DFT code, 2 runs (85 atoms): 25 s each on one H100.", "search for sites and paths on the learned potential PET-MAD-S v1.6.0, corrected to the DFT points so far, 2 runs (85 atoms): 264 to 468 s each on 8 vCPUs (AMD EPYC, Intel Xeon).", "r²SCAN+rVV10 points that settle a minimum, and its search for lower states, in the DFT code, 2 runs (85 atoms): 43 to 53 s each on one H100.", "r²SCAN+rVV10 points that settle a saddle, and its search for lower states, in the DFT code, 4 runs (85 atoms): 46 to 66 s each on one H100.", "r²SCAN+rVV10 single point of a clean slab, with the search for lower states, in the DFT code (84 atoms): 804 s on 16 vCPUs (AMD EPYC).", "r²SCAN+rVV10 states of a free atom in the DFT code (1 atoms): 28 s on 8 vCPUs (AMD EPYC).", "r²SCAN+rVV10 single points for the adatom's vibrations in the DFT code, 3 runs (85 atoms): 22 to 27 s each on one H100.", "PBEsol relaxation of a bulk metal in the DFT code (1 atoms): 7 s on 8 vCPUs (AMD EPYC).", "PBEsol relaxation of a clean slab, 2 runs (84 atoms): 74 to 905 s each on 16 vCPUs (Intel Xeon).", "PBEsol single point of a clean slab, with the search for lower states, in the DFT code (84 atoms): 479 s on 16 vCPUs (AMD EPYC).", "PBEsol states of a free atom in the DFT code (1 atoms): 9 s on 8 vCPUs (AMD EPYC).", "PBEsol points that settle a minimum, and its search for lower states, in the DFT code (85 atoms): 29 s on one H100.", "PBEsol points that settle a saddle, and its search for lower states, in the DFT code, 4 runs (85 atoms): 34 to 52 s each on one H100.", "RPBE relaxation of a bulk metal in the DFT code (1 atoms): 6 s on 8 vCPUs (AMD EPYC).", "RPBE relaxation of a clean slab, 2 runs (84 atoms): 24 to 613 s each on 16 vCPUs (Intel Xeon).", "RPBE single point of a clean slab, with the search for lower states, in the DFT code (84 atoms): 561 s on 16 vCPUs (Intel Xeon).", "RPBE states of a free atom in the DFT code (1 atoms): 10 s on 8 vCPUs (AMD EPYC).", "RPBE points that settle a minimum, and its search for lower states, in the DFT code (85 atoms): 34 s on one H100.", "RPBE points that settle a saddle, and its search for lower states, in the DFT code, 4 runs (85 atoms): 36 to 66 s each on one H100."]}